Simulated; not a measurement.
{"formula": "CoNi12Sb3", "space_group": "P4/mmm", "property": "orbital make-up of the electronic states", "method": {"name": "r²SCAN, with Löwdin's projections of the states", "program": "our DFT code", "known_error": "In our tests on 61 crystals, our DFT code and VASP agreed within 0.05 eV on a centre and 1 point on a share nine times in ten, but another choice of orbitals often changes a share by 10 to 60% of itself, and typically moves a centre by 0.1 eV, or by 0.3 for an early metal's d and 0.7 for a metal's p."}, "notes": ["Our DFT code projects the states on free atoms' orbitals, made orthogonal by Löwdin's method, and our own script averages over energy, so counts and shares are approximate.", "A shell's centre is the mean energy of the middle 80% of its filled states, over all its element's atoms, and its marks are the means around their 10% and 90% points. Its count includes its share of the bonds, so a formally empty shell has one too.", "Energies are from the Fermi level, and states are counted down to −12 eV, or −17 for Sb 5s and Sb 5p. A shell may have gaps between its marks, so its centre is a mean and needn't be a level. Weight in a distant band can pull a mark far out, and the centre too.", "Densities of states are of both spins, and are converged to about 5%, except beside narrow peaks and in dips. Those at the Fermi level are averaged over about 0.1 eV, so beside a steep edge they take in its tail.", "The rest of the states lies in shells that aren't named, such as most elements' outer s, or in no orbital, as between the atoms. Most metals' empty p shells aren't projected on, so their neighbours' counts and shares take in part of that weight.", "These states are calculated without spin–orbit coupling, which would split Sb 5p.", "The remaining notes are on the crystal's structure and ground state.", "r²SCAN puts the magnetic metals Cr, Fe and Co too low in energy beside many of their compounds, so one that has been made can seem unstable, most of all where that element is among its competing phases.", "r²SCAN can give a metal moments that are too large, or that the real one lacks, and can choose the wrong order."], "caution": "The crystal's structure or ground state is in some doubt; see the notes after the results.", "structure": {"cell": {"a": 3.668, "c": 14.397}, "sites": [["Co", "1a", 0, 0, 0], ["Ni", "1c", 0.5, 0.5, 0], ["Ni", "1d", 0.5, 0.5, 0.5], ["Ni", "2h", 0.5, 0.5, 0.2463], ["Ni", "4i", 0, 0.5, 0.1136], ["Ni", "4i", 0, 0.5, 0.3717], ["Sb", "1b", 0, 0, 0.5], ["Sb", "2g", 0, 0, 0.2399]], "relaxed_in": "r²SCAN", "starting_structure": "a calculated one from the Alexandria database"}, "values": {"filled_shells": {"Co 3d": {"electrons_per_atom": 7.7, "centre_eV": -2.92, "lower_mark_eV": -4.8, "upper_mark_eV": -0.7}, "Ni 3d": {"electrons_per_atom": 8.9, "centre_eV": -2.15, "lower_mark_eV": -4.0, "upper_mark_eV": -0.8}, "Sb 5s": {"electrons_per_atom": 1.6, "centre_eV": -11.12, "lower_mark_eV": -12.8, "upper_mark_eV": -4.6}, "Sb 5p": {"electrons_per_atom": 3.6, "centre_eV": -5.52, "lower_mark_eV": -7.7, "upper_mark_eV": -2.5}}, "states_at_the_fermi_level_per_eV_per_atom": 0.85, "mean_states_per_eV_per_atom_in_ranges_from_the_fermi_level": {"−1.5 to 0 eV": 1.63, "−0.3 to 0 eV": 0.62, "0 to 0.3 eV": 1.0, "0 to 1.5 eV": 0.57}, "shares_at_the_fermi_level_percent": {"Ni 3d": 75, "Co 3d": 13, "Sb 5p": 8, "the rest": 3}, "states_at_the_fermi_level_per_eV_per_atom_of_its_element": {"Co 3d": 1.7, "Ni 3d": 0.85, "Sb 5s": 0.018, "Sb 5p": 0.37}}, "ground_state": {"method": "r²SCAN", "program": "our DFT code", "energy_above_hull_meV_per_atom": 48, "magnetic_order": "ferromagnetic", "kind_of_order_is_decided_in_this_method": false}, "notes_on_the_results": {"notes": ["Within 1.5 eV of the Fermi level the density of states, per eV and atom and averaged over about 0.1 eV, is highest (3.74) at −1.45 eV. It stays above half of that from −1.88 to −1.02 eV, which reaches beyond those 1.5 eV. Within 1.5 eV of the Fermi level it is lowest (0.31) at +1.30 eV.", "The remaining notes are on the crystal's structure and ground state.", "The magnetic order is undecided, since the lowest states are too close to rank with confidence."]}, "run_times": {"this_property": ["Our DFT code, r²SCAN single point with density of states, 2 runs (16 atoms, 1,620-point k-mesh for the density of states, spin-polarised): 86 s (300 k-points) and 2.0 min (900 k-points) on 16 vCPUs (AMD EPYC)."]}}